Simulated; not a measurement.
{"formula": "Pm2Cl3", "space_group": "C2/m", "property": "relaxed structure and formation energy", "method": {"name": "r²SCAN+rVV10", "program": "our DFT code"}, "notes": ["A learned potential took the relaxation's first steps, and DFT finished it. No distortion of lower symmetry was looked for, except any that an order of spins or orbitals brings, so the crystal may be unstable against one.", "The hull is built from a list of measured and predicted phases of these elements, in the same method. Most of those were relaxed by a learned potential and then loosely by DFT, which in a few left the potential's cell as it was.", "The density takes Pm's mass number as 145.", "A label such as Pm1 counts that element's sites, in the structure's order.", "The formation energy is relative to double hcp Pm and Cl₂ molecules.", "Our list of phases has no other structure of this formula, so none was compared.", "Pm is calculated as trivalent, with its 4f electrons held in the core, so their moment and levels are left out. Its PAW file is pslibrary's, regenerated with an added f projector that was set by agreement with VASP.", "Promethium has no stable isotope, so this crystal is radioactive."], "caution": "Some of these results are doubtful; see the notes after them.", "values": {"formation_energy_eV_per_atom": -2.243, "energy_above_hull_meV_per_atom": 0, "band_gap_eV": 0.62, "gap_is_direct": false, "least_direct_gap_eV": 0.74, "density_g_per_cm3": 4.74, "volume_Å3_per_atom": 27.75, "magnetic_order_without_4f_moments": "none", "dimensions_of_bonding": 3, "is_polar": false, "nearest_neighbours_Å": {"Pm–Cl": 2.77}, "neighbours": {"Pm1": "5 Cl (2 at 2.82, 2 at 2.86 and 1 at 3.06 Å) and 7 Pm at 3.46 to 3.97 Å", "Pm2": "5 Cl (2 at 2.77, 1 at 2.84 and 2 at 2.89 Å) and 6 Pm (2 at 3.82, 2 at 3.89 and 2 at 3.97 Å)", "Cl1": "3 Pm (1 at 2.84 and 2 at 2.89 Å)", "Cl2": "4 Pm (1 at 2.77, 2 at 2.86 and 1 at 3.06 Å)", "Cl3": "3 Pm (1 at 2.77 and 2 at 2.82 Å)"}, "lowest_mixture_of_other_formulas": [{"formula": "PmCl3", "space_group": "P6_3/m", "share_of_atoms": 0.8, "formation_energy_eV_per_atom": -2.756, "structure_is_by_analogy": true}, {"formula": "Pm", "share_of_atoms": 0.2}], "energy_above_that_mixture_meV_per_atom": -38}, "structure": {"cell": {"a": 15.289, "b": 3.967, "c": 10.276, "beta": 117.09}, "sites": [["Pm", "4i", 0.0917, 0, 0.4454], ["Pm", "4i", 0.3608, 0, 0.2034], ["Cl", "4i", 0.1562, 0, 0.0119], ["Cl", "4i", 0.269, 0, 0.382], ["Cl", "4i", 0.4504, 0, 0.7696]], "relaxed_in": "r²SCAN+rVV10", "before_relaxation": {"source": "a calculated one from the Open Quantum Materials Database", "space_group": "C2/m", "cell": {"a": 15.773, "b": 4, "c": 10.53, "beta": 118.53}, "sites": [["Pm", "4i", 0.0896, 0, 0.4485], ["Pm", "4i", 0.3597, 0, 0.2066], ["Cl", "4i", 0.159, 0, 0.0063], ["Cl", "4i", 0.272, 0, 0.3819], ["Cl", "4i", 0.4556, 0, 0.7625]]}}, "notes_on_the_results": {"notes": ["With a gap as narrow as this crystal's, r²SCAN+rVV10 can put the wrong valley lowest, as it does in Ge.", "Through its 5 Cl, Pm1 shares edges with 4 Pm, and corners with 5 Pm (Pm–Cl–Pm 86 to 155°). Through its 5 Cl, Pm2 shares edges with 2 Pm, and corners with 7 Pm (Pm–Cl–Pm 86 to 155°).", "Holding 4f in the core leaves false steps in formation energy from one lanthanide to the next. The energy above the hull mostly cancels these steps. A frozen 4f shell overstates the lanthanides' contraction. In our r²SCAN tests against measured cells, insulators' volumes were typically 2% too large with Pr or Nd and 1 to 2% too small with Dy to Tm, against 0.5% too large with Y, La or Lu. Going by its neighbours Nd and Sm, Pm is probably divalent in salts such as its diiodide, but is held trivalent here. This crystal's salt-forming anions can't take three electrons from each Pm, so it may really hold Pm²⁺, with another gap, volume and energy, or lie above a mixture that does.", "No moments survive from a start with parallel spins.", "The band gap is indirect, from a point near k = (0, 0.41, 0.5) to a point near k = (1, 0.41, 0). The least direct gap lies at a point near k = (0.98, 0.44, −0.02). Here k is in the reciprocal axes of the conventional cell."], "on_the_method": {"known_error": "On compounds with a large volume per atom in our tests, it missed measured formation enthalpies by 0.06 eV per atom and volumes by 1.7% on average. Its competing phases and elements may have used any of our builds. Put on one zero, their energies agreed within 0.13 meV per atom in nine of ten, but about one magnetic run in fifty ended in another state."}}, "run_times": {"relaxation_and_ground_state": ["The learned potential PET-OMat, first guess at the structure, which DFT may not use (10 atoms): 7 s on 4 vCPUs (Intel Xeon).", "Our DFT code, r²SCAN+rVV10 single point (10 atoms, 36 k-points, spin-polarised): 23 s on 4 vCPUs (Intel Xeon).", "Our DFT code, r²SCAN+rVV10 single point, 2 runs (10 atoms): 5 s (144 k-points) and 11 s (160 k-points) on 16 vCPUs (Intel Xeon).", "Our DFT code, r²SCAN+rVV10 relaxation (10 atoms, 81 k-points, 6 steps): 14 s on 16 vCPUs (Intel Xeon).", "Our DFT code, r²SCAN+rVV10 single point with band energies, 3 runs (10 atoms, 96 k-points): from 10 s (bands at 49 k-points) to 13 s (bands at 142 k-points) on 16 vCPUs (Intel Xeon), summing to 34 s.", "Together these used 19 vCPU-minutes."]}}